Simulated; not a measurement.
{"formula": "ZrPdAs", "space_group": "P-62m", "property": "orbital make-up of the electronic states", "method": {"name": "r²SCAN, with Löwdin's projections of the states", "program": "our DFT code", "known_error": "In our tests on 61 crystals, our DFT code and VASP agreed within 0.05 eV on a centre and 1 point on a share nine times in ten, but another choice of orbitals often changes a share by 10 to 60% of itself, and typically moves a centre by 0.1 eV, or by 0.3 for an early metal's d and 0.7 for a metal's p."}, "notes": ["Our DFT code projects the states on free atoms' orbitals, made orthogonal by Löwdin's method, and our own script averages over energy, so counts and shares are approximate.", "A shell's centre is the mean energy of the middle 80% of its filled states, over all its element's atoms, and its marks are the means around their 10% and 90% points. Its count includes its share of the bonds, so a formally empty shell has one too.", "Energies are from the Fermi level, and states are counted down to −12 eV, or −17 for Zr 4d, As 4s and As 4p. A shell may have gaps between its marks, so its centre is a mean and needn't be a level. Weight in a distant band can pull a mark far out, and the centre too.", "Densities of states are of both spins, and are converged to about 5%, except beside narrow peaks and in dips. Those at the Fermi level are averaged over about 0.1 eV, so beside a steep edge they take in its tail.", "The rest of the states lies in shells that aren't named, such as most elements' outer s, or in no orbital, as between the atoms. Most metals' empty p shells aren't projected on, so their neighbours' counts and shares take in part of that weight."], "caution": "The crystal's structure or ground state is in some doubt; see the notes after the results.", "structure": {"cell": {"a": 6.73, "c": 3.965}, "sites": [["Zr", "3f", 0.405, 0, 0], ["Pd", "3g", 0.738, 0, 0.5], ["As", "1a", 0, 0, 0], ["As", "2d", "1/3", "2/3", 0.5]], "relaxed_in": "r²SCAN", "starting_structure": "a calculated one from the Materials Cloud three-dimensional crystals database, as copied in the data set Massive Atomic Diversity"}, "values": {"filled_shells": {"Zr 4d": {"electrons_per_atom": 3.1, "centre_eV": -2.89, "lower_mark_eV": -7.4, "upper_mark_eV": -0.3}, "Pd 4d": {"electrons_per_atom": 9.2, "centre_eV": -4.02, "lower_mark_eV": -5.8, "upper_mark_eV": -2.1}, "As 4s": {"electrons_per_atom": 1.5, "centre_eV": -12.65, "lower_mark_eV": -13.1, "upper_mark_eV": -8.3}, "As 4p": {"electrons_per_atom": 3.7, "centre_eV": -4.77, "lower_mark_eV": -6.7, "upper_mark_eV": -1.9}}, "states_at_the_fermi_level_per_eV_per_atom": 0.67, "mean_states_per_eV_per_atom_in_ranges_from_the_fermi_level": {"−1.5 to 0 eV": 0.41, "−0.3 to 0 eV": 0.59, "0 to 0.3 eV": 0.61, "0 to 1.5 eV": 0.67}, "shares_at_the_fermi_level_percent": {"Zr 4d": 71, "Pd 4d": 15, "As 4p": 4, "As 4s": 1, "the rest": 9}, "states_at_the_fermi_level_per_eV_per_atom_of_its_element": {"Zr 4d": 1.43, "Pd 4d": 0.29, "As 4s": 0.028, "As 4p": 0.084}}, "ground_state": {"method": "r²SCAN", "program": "our DFT code", "energy_above_hull_meV_per_atom": 56, "magnetic_order": "ferromagnetic", "kind_of_order_is_decided_in_this_method": false}, "notes_on_the_results": {"notes": ["Within 1.5 eV of the Fermi level the density of states, per eV and atom and averaged over about 0.1 eV, is highest (0.85) at −1.45 eV. It stays above half of that from −2.03 to −1.12 eV, which reaches beyond those 1.5 eV. Within 1.5 eV of the Fermi level it is lowest (0.15) at −0.90 eV.", "The remaining notes are on the crystal's structure and ground state.", "Another structure of this formula, one built by analogy with a form of ZrNiAs, in space group Pnma, lies 22 meV per atom below the crystal.", "Another structure of this formula, a measured one (COD 1526314) in space group Pmmn, lies 19 meV per atom below the crystal.", "The magnetic order is undecided, since the lowest states are too close to rank with confidence. DFT often gives a metal weak moments that the real one lacks, so this one's may not be real."]}, "run_times": {"this_property": ["Our DFT code, r²SCAN single point with density of states (9 atoms, 324 k-points, 2,057-point k-mesh for the density of states, spin-polarised): 52 s on 16 vCPUs (AMD EPYC)."]}}